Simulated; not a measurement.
{"formula": "CaLaGaO4", "space_group": "Pnma", "property": "dielectric response", "method": {"name": "r²SCAN perturbation theory, at 0 K", "program": "dft", "known_error": "In our tests against measurements, in r²SCAN, electronic permittivities of main-group and closed-shell compounds were typically 4% too high (65 crystals), and static ones under 20 were 4% off (85, mostly measured at room temperature)."}, "notes": ["The indices and the reflectance, at normal incidence, hold well below the gap and above the vibrations, and the polarisability is by Clausius and Mossotti's relation. A single permittivity is a mean over directions, and the single index and the reflectance follow from the mean electronic permittivity. The principal indices are listed lowest first, and the birefringence is their spread.", "Tensors have x along a and y in the plane of a and b, and a Born tensor is that of the atom at its site's listed position, with a row for each direction of the field. An element's sites are numbered in the structure's order.", "The listed frequencies are harmonic, at Γ and transverse, with each degenerate set given once. Stability away from Γ wasn't calculated.", "The remaining notes are on the crystal's structure and ground state.", "A measured crystal that otherwise matches it is reported with a distortion to a lower symmetry, which the calculated one lacks.", "The gap in r²SCAN is typically 20 to 30% too narrow, by our tests."], "caution": "The crystal's structure or ground state is in some doubt; see the notes after the results.", "structure": {"cell": {"a": 11.805, "b": 6.864, "c": 5.343}, "sites": [["Ca", "4a", 0, 0, 0], ["La", "4c", 0.2201, 0.25, 0.4874], ["Ga", "4c", 0.4107, 0.25, 0.9315], ["O", "4c", 0.0521, 0.25, 0.7263], ["O", "4c", 0.4098, 0.25, 0.271], ["O", "8d", 0.1611, 0.54, 0.2704]], "relaxed_in": "r²SCAN", "starting_structure": "a measured one from the Crystallography Open Database"}, "values": {"static_permittivity": 12.0, "electronic_permittivity": 3.49, "ionic_permittivity": 8.52, "refractive_index": 1.87, "principal_refractive_indices": [1.857, 1.868, 1.876], "birefringence": 0.02, "reflectance_below_the_gap": 0.091, "electronic_polarisability_Å3_per_formula_unit": 11.7, "static_permittivity_tensor": [[12.9, 0, 0], [0, 12.7, 0], [0, 0, 10.5]], "electronic_permittivity_tensor": [[3.52, 0, 0], [0, 3.49, 0], [0, 0, 3.45]], "born_charges_e": [{"site": "Ca", "mean": 2.35, "tensor": [[2.17, -0.35, 0.03], [-0.29, 2.38, -0.21], [0.03, -0.2, 2.49]]}, {"site": "La", "mean": 4.05, "tensor": [[4.41, 0, -0.04], [0, 4.2, 0], [0.05, 0, 3.55]]}, {"site": "Ga", "mean": 2.61, "tensor": [[2.56, 0, -0.06], [0, 2.52, 0], [0.05, 0, 2.75]]}, {"site": "O1", "mean": -2.26, "tensor": [[-2.97, 0, 0.35], [0, -1.75, 0], [0.35, 0, -2.06]]}, {"site": "O2", "mean": -2.14, "tensor": [[-2.12, 0, 0.16], [0, -1.71, 0], [0.23, 0, -2.57]]}, {"site": "O3", "mean": -2.31, "tensor": [[-2.03, 0.24, 0.14], [0.26, -2.82, 0.45], [0.13, 0.44, -2.07]]}], "infrared_active_frequencies_cm-1": [99, 121, 121, 123, 125, 151, 170, 188, 194, 198, 218, 243, 265, 270, 280, 286, 303, 307, 315, 317, 326, 331, 349, 354, 374, 388, 404, 432, 515, 573, 611, 632, 646, 652, 653], "permittivity_that_each_adds": [0.08, 0.01, 0.01, 0.71, 0.43, 0.23, 0.12, 1.01, 0.0, 0.01, 0.48, 0.18, 0.0, 0.44, 0.01, 0.23, 0.21, 0.57, 1.39, 0.59, 0.33, 0.09, 0.05, 0.15, 0.27, 0.01, 0.22, 0.1, 0.29, 0.17, 0.03, 0.0, 0.0, 0.1, 0.0], "other_optical_frequencies_cm-1": [69, 73, 82, 107, 108, 115, 125, 139, 144, 173, 178, 184, 186, 188, 198, 208, 229, 252, 261, 269, 272, 276, 283, 297, 314, 324, 325, 331, 332, 347, 351, 368, 428, 433, 437, 451, 475, 514, 515, 516, 519, 519, 631, 659, 660, 666], "highest_polar_longitudinal_frequency_cm-1": 709}, "measured": ["Measured on CaLaGaO4 (alloy, I4/mmm): static permittivity 19.5 (microwave dielectric measurement)."], "ground_state": {"method": "r²SCAN", "program": "dft", "energy_above_hull_meV_per_atom": 0, "magnetic_order": "none"}, "notes_on_the_results": {"notes": ["Of the 8.52 that the ions add to the mean permittivity, 1.39 comes from the vibration at 315 cm⁻¹ (kinetic energy 74% O and 20% Ca), 1.01 from that at 188 cm⁻¹ (41% Ga, 24% La, 20% Ca and 15% O) and 0.71 from that at 123 cm⁻¹ (44% La, 34% Ca and 18% O). The polar vibrations' mean frequency, weighted by what each adds and taken over inverse squares, is 217 cm⁻¹.", "The lowest optical vibration's kinetic energy is 80% La and 12% Ga, and the highest one's 88% O and 11% Ga.", "The structure's symmetry forbids piezoelectricity.", "The remaining notes are on the crystal's structure and ground state.", "The crystal's relaxation began in space group Pna2_1 with 28 atoms in the primitive cell, and ended within 0.03 Å of the higher symmetry of space group Pnma.", "Learned potentials relaxed some other structures of this formula and put them higher, and DFT didn't calculate them, so one may still be lower."]}, "run_times": {"this_property": ["r²SCAN DFPT Γ-point phonons, permittivity and Born charges with their ground state (28 atoms, 24 k-points, further k-points of its own for the field's response): 2.5 min on 16 vCPUs (AMD EPYC)."]}}